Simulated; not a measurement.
{"formula": "Fe2GeO4", "space_group": "I4_1/a", "property": "dielectric response", "method": {"name": "r²SCAN+U (U = 2.5 eV on Fe) finite displacements for the vibrations and the Born charges, by forces and Berry phases, and PBEsol+U (U = 3.5 eV on Fe) perturbation theory for the electronic permittivity, at 0 K, in its magnetic order and averaged over that order's domains", "program": "dft", "known_error": "In our tests on magnetic insulators, nearly all with a U, PBEsol's electronic permittivity on its own structures was typically 17% above the measured one (17 crystals, whose mean errors ran from 5 to 40%), and in CrN, where it stood in as it does here, both permittivities were about 35% above those of one measured film."}, "notes": ["The indices and the reflectance, at normal incidence, hold well below the gap and above the vibrations, and the polarisability is by Clausius and Mossotti's relation. A single permittivity is a mean over directions, and the single index and the reflectance follow from the mean electronic permittivity. The principal indices are listed lowest first, and the birefringence is their spread.", "Tensors have x along a and y in the plane of a and b, and a Born tensor is that of the atom at its site's listed position, with a row for each direction of the field.", "The listed frequencies are harmonic, at Γ and transverse, with each degenerate set given once. Stability away from Γ wasn't calculated.", "The remaining notes are on the crystal's structure and ground state.", "In our tests on oxides, the gap in r²SCAN with a U missed measured ones by 0.5 eV on average, and was about as often too wide as too narrow.", "r²SCAN+U can choose the wrong magnetic order, or give one to a crystal that really has none.", "With a U, an order of the d orbitals can distort a crystal far more than it really does."], "caution": "Some of these results are doubtful; see the notes after them.", "structure": {"origin_choice": 2, "cell": {"a": 5.953, "c": 8.469}, "sites": [["Fe", "8c", 0, 0, 0], ["Ge", "4b", 0, 0.25, 0.625], ["O", "16f", 0.0054, 0.0062, 0.7463]], "relaxed_in": "r²SCAN+U (U = 2.5 eV on Fe)", "starting_structure": "a measured one from the Crystallography Open Database"}, "values": {"static_permittivity": 10.9, "electronic_permittivity": 4.85, "ionic_permittivity": 6.05, "refractive_index": 2.2, "principal_refractive_indices": [2.202, 2.203, 2.203], "birefringence": 0.001, "reflectance_below_the_gap": 0.141, "electronic_polarisability_Å3_per_formula_unit": 10.1, "static_permittivity_tensor": [[11.0, 0, 0], [0, 11.0, 0], [0, 0, 10.8]], "electronic_permittivity_tensor": [[4.85, 0, 0], [0, 4.85, 0], [0, 0, 4.85]], "born_charges_e": [{"site": "Fe", "mean": 2.35, "tensor": [[2.48, 0.22, 0.07], [0.18, 2.26, -0.13], [0.03, -0.15, 2.3]]}, {"site": "Ge", "mean": 3.45, "tensor": [[3.45, 0.01, 0], [-0.01, 3.45, 0], [0, 0, 3.43]]}, {"site": "O", "mean": -2.03, "tensor": [[-1.75, 0.03, 0.02], [0.05, -2.35, 0.41], [-0.01, 0.41, -2.01]]}], "infrared_active_frequencies_cm-1": [147, 172, 177, 210, 292, 296, 355, 376, 380, 465, 659, 662], "permittivity_that_each_adds": [0.0, 0.11, 0.0, 0.01, 1.18, 2.27, 0.02, 1.0, 0.46, 0.01, 0.67, 0.32], "other_optical_frequencies_cm-1": [148, 199, 202, 211, 225, 264, 297, 299, 299, 364, 457, 461, 467, 641, 650, 720, 739], "highest_polar_longitudinal_frequency_cm-1": 743}, "measured": ["The measured highest Raman-active phonon that isn't an LO mode is 756 cm⁻¹, by Raman spectroscopy, on a single crystal (quoted by Ambrosetti and Bini, Molecules, 2022).", "A measured frequency includes anharmonicity, which a harmonic one leaves out, and a mode that the measurement doesn't see can lie higher.", "Measured on Fe2GeO4 (Fd-3m): highest zone-centre phonon 756 cm⁻¹ (Raman)."], "ground_state": {"method": "r²SCAN+U", "program": "dft", "energy_above_hull_meV_per_atom": 0, "magnetic_order": "antiferromagnetic"}, "notes_on_the_results": {"notes": ["Perturbation theory here doesn't take r²SCAN with spin, so the electronic permittivity is PBEsol+U's, on the same structure. HSE06 gave no electronic permittivity. The electrons, or their response, did not reach self-consistency. So PBEsol stood in for HSE06, with a U of 3.5 eV on Fe. In our tests PBEsol+U's value was 8 to 34% above HSE06's in seven magnets, and 81% in one with a narrow gap, so it doesn't compare well with another crystal's in HSE06.", "Of the 6.05 that the ions add to the mean permittivity, 2.27 comes from the vibration at 296 cm⁻¹ (kinetic energy 57% Fe, 32% O and 10% Ge), 1.18 from that at 292 cm⁻¹ (57% Fe and 34% O) and 1.00 from that at 376 cm⁻¹ (51% O, 25% Fe and 24% Ge). The lowest vibration that adds 0.1 or more is at 172 cm⁻¹ (72% Fe and 20% Ge), and adds 0.11. The polar vibrations' mean frequency, weighted by what each adds and taken over inverse squares, is 327 cm⁻¹.", "The lowest optical vibration's kinetic energy is 93% Fe, and the highest one's 100% O.", "The structure's symmetry forbids piezoelectricity.", "For comparison, the crystal was relaxed again and calculated wholly in PBEsol, with a U of 3.5 eV on Fe. Its volume there is 0.3% smaller, and its space group is C2/c. Its gap on the k-mesh is then 1.33 eV. That gives a mean electronic permittivity of 4.93 and a static one of 11.4, with the lowest vibration at 140 cm⁻¹. That relaxation, and any run in PBEsol with phonons or Berry phases, count in this record's times, but not in its values.", "The remaining notes are on the crystal's structure and ground state.", "The crystal's structure is within 0.1 Å of space group Fd-3m.", "The crystal's relaxation began in space group Fd-3m with 14 atoms in the primitive cell, and didn't keep that symmetry.", "Learned potentials relaxed some other structures of this formula and put them higher, and DFT didn't calculate them, so one may still be lower.", "The lowest calculated mixture of competing phases rests on the fitted energy of Fe, with which that metal's compounds are usually off by 0.1 eV for each of its atoms, and seldom by over 0.3. Alloys and other metal-rich compounds of Fe are left out in r²SCAN+U, and one of them might lower the mixture."]}, "run_times": {"this_property": ["r²SCAN+U finite-difference Γ-point phonons with their ground state (28 atoms, 72 k-points, spin-polarised): 84 s on one H100 GPU.", "r²SCAN+U single point with Berry-phase polarisation, 22 runs (28 atoms, 100 k-points, spin-polarised): 89 s to 27 min each on 4 vCPUs, summing to 2.8 h.", "r²SCAN+U single point with Berry-phase polarisation, 6 runs (28 atoms, 100 k-points, spin-polarised): 6 to 7 s each on one H100 GPU, summing to 39 s.", "r²SCAN+U single point with Berry-phase polarisation, 15 runs (28 atoms, 100 k-points, spin-polarised): 54 s to 3.2 min each on 16 vCPUs, summing to 24 min.", "HSE06 single point (28 atoms, 18 k-points, spin-polarised): 9.5 min on 16 vCPUs (AMD EPYC).", "HSE06 DFPT permittivity and Born charges with their ground state, stopped by an error, 2 runs (28 atoms, 18 k-points, spin-polarised): 16 to 17 min each on 32 vCPUs (AMD EPYC).", "PBEsol+U single point, 2 runs (28 atoms, 32 k-points, spin-polarised): 22 to 35 s each on 4 vCPUs (AMD EPYC).", "PBEsol+U search for the lowest filling of the orbitals (28 atoms, 8 k-points, spin-polarised, light settings): 60 s on 4 vCPUs (AMD EPYC).", "PBEsol+U single point (28 atoms, 150 k-points, spin-polarised): 79 s on 4 vCPUs (Intel Xeon 6975P-C).", "PBEsol+U single point with band energies (28 atoms, 150 k-points, bands at 77 k-points, spin-polarised): 57 s on 16 vCPUs (AMD EPYC).", "PBEsol+U single point with band energies (28 atoms, 150 k-points, bands at 33 k-points, spin-polarised): 2.3 min on 4 vCPUs (Intel Xeon 6975P-C).", "PBEsol+U DFPT permittivity and Born charges with their ground state (28 atoms, 72 k-points, 288-point k-mesh for the field's response in a reduced basis, spin-polarised): 8.8 min on one H100 GPU.", "PBEsol+U relaxation, 2 runs (28 atoms, spin-polarised): 30 s (32 k-points, 7 steps) and 46 s (150 k-points, 2 steps) on 16 vCPUs (AMD EPYC).", "PBEsol+U single point with band energies, 2 runs (28 atoms, 150 k-points, spin-polarised): 56 s (bands at 77 k-points) and 58 s (bands at 33 k-points) on 16 vCPUs (AMD EPYC).", "PBEsol+U DFPT Γ-point phonons, permittivity and Born charges with their ground state (28 atoms, 72 k-points, 288-point k-mesh for the field's response in a reduced basis, spin-polarised): 2.2 h on 32 vCPUs (AMD EPYC).", "Together these used 109 vCPU-hours and 11 min of an H100."]}}